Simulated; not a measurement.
{"formula": "In3AlSb4", "space_group": "P-43m", "property": "point defect", "of": {"defect": "Sb vacancy"}, "method": {"name": "DD-RSH-CAM supercell at one k-point, with the atoms held where r²SCAN+rVV10 left them after a search in PBEsol, and corrected for its size", "program": "Our DFT code for the hybrid's energies, with VASP 6.6.1 for the search and the defect's orbitals, our DFT code for the band gap and the permittivities, and pydefect 0.10.1 for the correction", "known_error": "Seven anion vacancies' levels were 0.2 eV from measured ones on average. Those checks against measurement, and any on this hybrid's levels in the notes, took its energies from VASP, and weren't repeated with our DFT code's, which are used here."}, "notes": ["Charges from +3 to −3 were calculated, in a supercell of 48 atoms whose images lie 11.1 Å apart. There, at one mean-value k-point, away from Γ, VASP relaxed 20 defect structures with PBEsol, and then, with r²SCAN+rVV10, the best at each charge that the defect held. A relaxation stops, often at its first step in the second functional, once it is predicted to gain under 4 meV more in the first or 8 meV in the second, and that gain is counted. One that runs out of steps may have up to 50 meV left. The size correction (after Kumagai and Oba) uses a static permittivity of 15.2.", "Only the nearest neighbours are listed, so longer bonds may be left out.", "The remaining notes are on the crystal's structure and ground state.", "Without spin–orbit coupling, a narrow gap in r²SCAN+rVV10 of a compound of Sb, Te, Hg or Tl can be too wide as well as too narrow.", "With spin–orbit coupling a gap in r²SCAN+rVV10 is usually too narrow, so it needn't be nearer the real one than the gap without."], "values": {"host_band_gap_eV": 0.92, "stable_charges": [1, -1], "further_charges_may_be_stable": true, "transition_levels": [{"charges": "+1/-1", "above_valence_band_eV": 0.46, "below_conduction_band_eV": 0.46}]}, "structure": {"cell": {"a": 6.427}, "sites": [["In", "3c", 0, 0.5, 0.5], ["Al", "1a", 0, 0, 0], ["Sb", "4e", 0.2415, 0.2415, 0.2415]], "relaxed_in": "r²SCAN+rVV10", "starting_structure": "an ordered model of a disordered alloy, made by putting other elements into a structure from the Materials Project or the Crystallography Open Database and relaxing it with the learned potential PET-OMat"}, "ground_state": {"method": "r²SCAN+rVV10", "program": "our DFT code", "energy_above_hull_meV_per_atom": 6, "magnetic_order": "none"}, "notes_on_the_results": {"notes": ["VASP then ran DD-RSH-CAM on seven of the defect's structures and on the perfect cell, with the atoms held. Those are the states that were stable in r²SCAN or might become so, and the hybrid hasn't tested any other charge. The valence-band top is the perfect cell's highest level, moved by r²SCAN's step from its k-point to the true top, and the gap of 0.9 eV is DD-RSH-CAM's by our DFT code. These values leave out spin–orbit coupling, which narrows the ground state's gap by 0.21 eV. DD-RSH-CAM's share of exact exchange falls from 100% at short range to 8% at long range, which is the inverse of the crystal's electronic permittivity, and is half way between at 0.4 Å. Our DFT code then ran each of VASP's DD-RSH-CAM supercells again, with its own PAW files, starting from VASP's spins, and sought no other spin. The hybrid's energies and forces, the potentials for its size corrections and the perfect cell's levels are all our DFT code's. VASP's runs give only the shapes and heights of the defect's orbitals, which decide whether a state counts, and the atoms' shares of the spin.", "As the Fermi level rises through the gap, the defect's charge goes from +1 to −1. (+1/−1) lies 0.46 eV above the valence-band top and 0.46 eV below the conduction-band bottom. It takes more than one electron at once, but there the charge 0 lies 0.08 eV higher, so near that a negative U isn't shown.", "Counting from the valence-band top, the study from r²SCAN+rVV10's energies, in HSE06's gap of 0.8 eV, has (+1/−1) at 0.38 eV. That puts (+1/−1) 0.46 eV below HSE06's conduction-band bottom.", "At a charge of +1, its nearest Al (at first 2.69 Å away) moves about 0.6 Å outwards, and its 3 nearest In (at first 2.82 Å away) move by up to 0.5 Å outwards and 0.6 Å inwards. At a charge of −1, one In atom nearby moves 1.0 Å towards the site, and then has 3 Sb at 2.91 to 3.24 Å and 1 Al at 3.04 Å, while 2 other In atoms move 0.7 Å towards the site.", "The remaining notes are on the crystal's structure and ground state.", "Another structure of this formula, one built by analogy with a form of In₃GaSb₄, in space group I-42m, lies 5 meV per atom below the crystal."]}, "run_times": {"this_property": ["Our DFT code, r²SCAN DFPT permittivity and Born charges with their ground state (8 atoms, 128 k-points, 128-point k-mesh for the density and further k-points of its own for the field's response): 32 s on 16 vCPUs (AMD EPYC).", "Our DFT code, RPA@r²SCAN dielectric matrix at one q-point with its ground state (8 atoms, 4 k-points, 1,108 empty bands, 150 eV screening cutoff): 18 s on 16 vCPUs (AMD EPYC).", "Our DFT code, DD-RSH-CAM single point (8 atoms, 54 k-points): 34 s on 16 vCPUs (AMD EPYC).", "Our DFT code, DD-RSH-CAM's screened stand-in single point with band energies (8 atoms, 54 k-points, bands at 2 k-points): 49 s on 16 vCPUs (AMD EPYC).", "Our DFT code, r²SCAN single point, 2 runs (8 atoms): 11 s (32 k-points) and 18 s (128 k-points) on 4 vCPUs (Intel Xeon).", "Our DFT code, r²SCAN single point with band energies, 3 runs (8 atoms, 5×5×5 k-mesh): from 14 s (bands at 4 k-points) to 20 s (bands at 36 k-points) on 4 vCPUs (Intel Xeon), summing to 49 s.", "Our DFT code, HSE06 single point with band energies (8 atoms, 54 k-points, bands at 2 k-points): 29 s on 16 vCPUs (AMD EPYC).", "Our DFT code, r²SCAN DFPT Γ-point phonons, permittivity and Born charges with their ground state (8 atoms, 128 k-points, 128-point k-mesh for the density and further k-points of its own for the field's response): 39 s on 16 vCPUs (AMD EPYC).", "pydefect, finite-size charge corrections, 29 runs: 2 to 3 s each on 4 vCPUs, summing to 66 s.", "pydefect, finite-size charge corrections, 6 runs: 2 to 3 s each on 16 vCPUs (AMD EPYC), summing to 16 s.", "Our DFT code, DD-RSH-CAM single point of a supercell, 8 runs (1 k-point): from 90 s (47 atoms) to 9.3 min (47 atoms, spin-polarised) on 4 vCPUs (Intel Xeon), summing to 33 min.", "Its runs, timed or not, include those on the perfect crystal, and the semilocal search for the defect's structures."]}}